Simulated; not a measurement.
{"material": "amorphous SiO₂/largely crystalline HfO₂ with an oxide layer of 75% Mo and 25% P", "family": "dipole layers between amorphous silica and largely crystalline hafnia", "design": {"dopant": "Mo", "codopant": "P", "share": 25}, "added_cations_1e14_per_cm2": {"Mo": 5.44, "P": 1.81}, "method": "Learned potentials made this structure. NEP89 quenched the two films, and PET-MAD relaxed them, and then, with every mass set to 25 u, melted the middle of the stack at 5000 K, held it at 3200 K for 4.5 ps, cooled it to 1400 K in 9 ps and then to 100 K, and relaxed it. r²SCAN at 500 eV (PAW, Γ point, dipole correction) then relaxed it for up to 12 steps, towards 0.12 eV/Å. Atoms tagged 0 stayed where the potentials put them, and those tagged 2 moved as one body. The undoped stacks' and crystalline oxides' values were calculated beforehand in the DFT code, with the same PAW files. A threshold shift is the vacuum step of a blank, which is the same stack with a layer of HfO₂, less this stack's. In trials with P alone, no chain of bonds joined the silica to the hafnia in 3 of 16 cells. The shift of such a cell is that of two separate faces with the oxide between them, and not of a bonded gate stack.", "check_against_measurements": "This method missed its check: for six elements, differences between mean shifts were 0.32 V off, where 0.25 was allowed and predicting no change gives 0.44. That supports a large change's direction, and not its size. The other quantities are unchecked. No measured shift was compared for Mo. No measured shift was compared for P.", "limits": "There is no silicon channel, gate metal or fixed charge, and the layer was put at the interface by hand. The potentials have no explicit long-range electrostatics. PET-MAD's energies favour large dipoles more than r²SCAN's do, so it probably exaggerates differences between layers. The slab's free faces can set its gap. The melt's height is fixed by an assumed volume for each oxide, which the added thickness mostly repeats.", "note": "This is one small glass. Its step scatters from glass to glass by 0.6 to 1.2 V, depending on the layer, so only the mean of many is a prediction. A state's shares are as the DFT code divides it among the atoms, and another division would give other shares.", "zero_of_the_shifts": "The blank only adds HfO₂ to HfO₂, which should shift nothing, yet its vacuum step lies 0.26 ± 0.05 V from that of the stack with no layer, for an unknown cause. So the zero of these shifts is unsure by about that much, and those from the blank were mostly more negative than the measured ones. This layer's mean shift is negative from the blank and positive from the stack with no layer, so the calculation doesn't show which way it moves a threshold.", "r2SCAN": {"vacuum_step_hafnia_less_silica_eV": -3.042, "slab_gap_eV": 0.767, "highest_filled_state_shares": {"O": 0.95, "Si": 0.05, "Hf": 0.0, "Mo": 0.0, "P": 0.0}, "lowest_empty_state_shares": {"O": 0.36, "Si": 0.0, "Hf": 0.06, "Mo": 0.58, "P": 0.0}, "threshold_shift_V": 1.673, "largest_force_left_eV_per_angstrom": 1.363, "dopants": {"Mo": {"effective_coordination_number": 4.35, "oxygen_bond_angstrom": 1.817, "share_of_its_oxygens_on_Si": 0.18, "share_of_its_oxygens_on_Hf": 0.54}, "P": {"effective_coordination_number": 3.97, "oxygen_bond_angstrom": 1.531, "share_of_its_oxygens_on_Si": 0.5, "share_of_its_oxygens_on_Hf": 0.38}}, "Si_O_Si_bridges": 44, "oxygens_on_one_Si": 9, "O_O_bonds": 0}, "structure_from_the_learned_potentials": {"cell_angstrom": [10.5, 10.5, 31.0], "elements": "O O Si O O O O Si Si O O Si O O O Si O O Si Si Si O O Si O O O Si O O Si Si O O O O O Si Si O O O Si Si O O Si O O Si O O O O O O O O O Si O Si Si O O O O Si Si O O Si Hf O O O Hf Hf O O O Hf O Hf O Hf Hf O O Hf Hf O O O O Hf O O O O Hf Hf O Hf Hf O O O O O O O O O Hf Hf Hf Hf O O O O O Hf O O Hf O O O O Hf O O O Hf Hf O O O Hf O O O O Mo P O O O P O O O O O O O O O O O Mo O Mo Mo O O O O O O Mo Mo O", "tags": "1000101110101100011011011111001100111011010100010001010111100101000010001122121211112122222221222112121221121122111212221221111111121222112212211111111111111111111111111111111", "positions_angstrom": [[9.703, 2.367, 11.094], [0.514, 7.755, 8.197], [7.578, 5.099, 6.236], [5.448, 2.96, 7.59], [10.169, 9.874, 11.266], [6.96, 9.418, 6.018], [10.109, 7.389, 12.239], [8.524, 3.307, 11.653], [2.597, 0.517, 9.708], [1.35, 4.02, 5.651], [8.796, 9.163, 16.726], [0.034, 3.964, 6.636], [1.134, 1.078, 10.097], [3.041, 6.802, 11.927], [3.249, 5.728, 5.881], [6.077, 6.374, 8.489], [7.47, 6.648, 5.662], [9.861, 6.169, 9.937], [9.87, 0.82, 10.416], [3.808, 7.034, 6.646], [5.742, 2.978, 10.881], [7.235, 3.512, 10.681], [5.039, 7.69, 5.817], [7.876, 2.144, 14.488], [7.887, 8.158, 11.472], [8.099, 0.454, 10.725], [5.723, 1.403, 10.635], [6.353, 7.957, 11.02], [6.71, 7.757, 7.922], [0.316, 5.029, 7.827], [6.698, 0.259, 9.987], [3.802, 0.186, 12.559], [4.504, 6.445, 8.02], [2.979, 3.756, 7.722], [5.741, 0.22, 19.751], [3.426, 10.479, 11.011], [8.884, 4.852, 12.024], [4.164, 3.02, 8.547], [9.97, 5.94, 11.55], [9.051, 9.264, 13.59], [4.05, 3.232, 5.399], [1.94, 5.875, 9.733], [5.555, 2.891, 5.983], [9.282, 8.767, 12.036], [9.461, 0.794, 8.83], [3.743, 1.508, 8.955], [9.966, 0.881, 7.3], [5.962, 9.331, 10.285], [0.534, 10.145, 6.987], [2.902, 4.169, 6.131], [2.411, 9.718, 8.727], [6.182, 6.595, 10.1], [6.595, 4.036, 5.471], [4.384, 7.5, 17.187], [0.008, 2.388, 7.023], [7.582, 2.127, 18.604], [5.405, 7.776, 12.325], [5.14, 3.224, 12.411], [0.847, 5.242, 12.0], [0.559, 6.25, 8.838], [9.084, 4.483, 6.07], [3.907, 7.731, 12.94], [1.488, 8.949, 7.641], [4.734, 3.77, 9.872], [8.576, 0.774, 6.49], [6.12, 1.372, 5.808], [6.996, 5.216, 7.771], [7.029, 0.372, 6.744], [2.258, 5.538, 11.318], [2.605, 8.134, 6.755], [6.599, 0.377, 8.369], [6.583, 7.89, 6.298], [1.759, 2.169, 19.992], [0.041, 1.062, 19.522], [6.524, 5.618, 25.593], [1.605, 0.37, 23.787], [4.396, 3.854, 21.468], [2.716, 9.116, 24.069], [5.503, 9.146, 21.747], [9.382, 3.868, 23.589], [8.61, 4.509, 19.735], [3.159, 2.882, 16.457], [10.091, 3.244, 17.359], [9.633, 3.722, 21.52], [4.082, 2.12, 25.558], [1.64, 5.513, 20.324], [0.13, 0.366, 25.174], [4.135, 0.37, 23.593], [9.331, 2.119, 25.549], [2.719, 2.119, 24.078], [7.966, 5.617, 24.066], [9.329, 5.622, 25.545], [6.526, 9.112, 25.594], [4.854, 2.436, 17.984], [1.273, 2.118, 25.601], [5.381, 0.364, 25.178], [4.133, 3.866, 23.594], [8.274, 9.137, 21.915], [2.745, 0.179, 20.067], [6.852, 3.865, 23.786], [4.365, 7.386, 21.5], [5.38, 7.364, 25.172], [0.699, 7.357, 20.34], [5.38, 3.865, 25.179], [7.968, 2.116, 24.071], [8.187, 5.638, 21.962], [2.968, 9.035, 21.928], [1.603, 3.867, 23.788], [2.951, 5.743, 21.903], [3.426, 4.843, 16.742], [9.38, 7.366, 23.582], [6.852, 0.366, 23.784], [5.778, 7.362, 19.941], [0.341, 2.097, 21.735], [6.93, 5.712, 20.358], [0.128, 3.867, 25.177], [9.848, 10.27, 18.082], [2.716, 5.619, 24.072], [1.272, 5.62, 25.595], [9.384, 0.371, 23.587], [8.509, 10.165, 19.584], [4.13, 7.365, 23.588], [6.525, 2.114, 25.598], [4.303, 0.349, 21.461], [8.278, 2.126, 21.828], [1.018, 9.251, 18.586], [9.526, 0.559, 21.343], [5.476, 5.624, 21.771], [2.194, 2.255, 18.051], [0.197, 5.501, 21.756], [3.03, 3.971, 20.037], [0.127, 7.367, 25.169], [3.011, 7.585, 19.88], [1.599, 7.368, 23.777], [4.082, 9.115, 25.544], [7.966, 9.116, 24.064], [6.956, 9.034, 20.298], [5.933, 3.986, 19.869], [6.85, 7.366, 23.776], [1.274, 9.114, 25.594], [9.579, 7.325, 21.528], [9.332, 9.118, 25.539], [4.081, 5.62, 25.549], [8.275, 7.341, 20.004], [2.975, 4.111, 11.818], [5.755, 0.641, 15.305], [3.648, 3.2, 12.893], [9.28, 2.783, 15.112], [3.028, 2.09, 21.872], [10.307, 0.963, 16.514], [10.417, 2.408, 16.076], [1.828, 7.191, 16.276], [0.41, 9.426, 21.368], [0.5, 3.83, 19.908], [5.412, 2.079, 21.208], [8.003, 7.158, 14.956], [6.441, 2.474, 15.213], [6.264, 9.159, 15.003], [5.191, 0.4, 13.375], [1.256, 2.792, 15.531], [8.57, 5.646, 17.276], [0.584, 5.832, 18.359], [1.798, 8.962, 20.198], [7.793, 0.573, 14.792], [6.009, 2.097, 19.228], [3.409, 6.601, 16.129], [7.91, 2.649, 13.0], [3.964, 6.95, 14.374], [3.093, 1.742, 12.766], [3.286, 9.228, 13.17], [6.094, 0.241, 16.929], [4.068, 1.264, 15.628], [9.67, 4.812, 18.229], [8.034, 8.826, 15.069], [3.519, 3.677, 14.304]]}, "structure_after_r2SCAN": {"cell_angstrom": [10.5, 10.5, 31.0], "elements": "O O Si O O O O Si Si O O Si O O O Si O O Si Si Si O O Si O O O Si O O Si Si O O O O O Si Si O O O Si Si O O Si O O Si O O O O O O O O O Si O Si Si O O O O Si Si O O Si Hf O O O Hf Hf O O O Hf O Hf O Hf Hf O O Hf Hf O O O O Hf O O O O Hf Hf O Hf Hf O O O O O O O O O Hf Hf Hf Hf O O O O O Hf O O Hf O O O O Hf O O O Hf Hf O O O Hf O O O O Mo P O O O P O O O O O O O O O O O Mo O Mo Mo O O O O O O Mo Mo O", "tags": "1000101110101100011011011111001100111011010100010001010111100101000010001122121211112122222221222112121221121122111212221221111111121222112212211111111111111111111111111111111", "positions_angstrom": [[9.685, 2.389, 11.058], [0.514, 7.755, 8.197], [7.578, 5.099, 6.236], [5.448, 2.96, 7.59], [10.217, 9.888, 11.205], [6.96, 9.418, 6.018], [9.958, 7.476, 12.345], [8.51, 3.356, 11.57], [2.592, 0.531, 9.675], [1.35, 4.02, 5.651], [8.673, 9.469, 16.536], [0.034, 3.964, 6.636], [1.148, 1.118, 10.082], [3.196, 6.749, 12.023], [3.249, 5.728, 5.881], [6.077, 6.374, 8.489], [7.47, 6.648, 5.662], [9.902, 6.2, 9.993], [9.891, 0.843, 10.392], [3.808, 7.034, 6.646], [5.763, 3.037, 10.828], [7.236, 3.634, 10.593], [5.039, 7.69, 5.817], [7.627, 2.391, 14.361], [7.918, 8.156, 11.238], [8.108, 0.423, 10.731], [5.767, 1.459, 10.635], [6.346, 7.985, 10.951], [6.71, 7.757, 7.922], [0.316, 5.029, 7.827], [6.704, 0.278, 9.977], [3.769, 0.225, 12.51], [4.504, 6.445, 8.02], [2.979, 3.756, 7.722], [5.151, 1.15, 19.5], [3.422, 10.475, 10.977], [8.956, 4.848, 12.049], [4.164, 3.02, 8.547], [9.976, 6.027, 11.613], [8.757, 9.574, 13.364], [4.05, 3.232, 5.399], [1.952, 5.949, 9.749], [5.555, 2.891, 5.983], [9.201, 8.855, 11.925], [9.461, 0.794, 8.83], [3.743, 1.508, 8.955], [9.966, 0.881, 7.3], [5.911, 9.383, 10.3], [0.534, 10.145, 6.987], [2.902, 4.169, 6.131], [2.411, 9.718, 8.727], [6.123, 6.604, 10.101], [6.595, 4.036, 5.471], [5.419, 6.811, 17.343], [0.008, 2.388, 7.023], [7.156, 2.983, 18.424], [5.52, 7.845, 12.348], [5.07, 3.288, 12.33], [0.904, 5.474, 12.113], [0.559, 6.25, 8.838], [9.084, 4.483, 6.07], [4.032, 7.776, 12.97], [1.488, 8.949, 7.641], [4.733, 3.808, 9.841], [8.576, 0.774, 6.49], [6.12, 1.372, 5.808], [6.996, 5.216, 7.771], [7.029, 0.372, 6.744], [2.28, 5.618, 11.318], [2.605, 8.134, 6.755], [6.599, 0.377, 8.369], [6.583, 7.89, 6.298], [1.143, 3.001, 19.59], [-0.534, 1.847, 19.194], [5.82, 6.52, 25.188], [0.9, 1.272, 23.382], [3.69, 4.771, 21.049], [2.011, 10.019, 23.664], [4.819, 10.036, 21.397], [8.677, 4.771, 23.184], [7.955, 5.417, 19.314], [2.87, 3.154, 16.096], [9.961, 4.01, 16.987], [8.924, 4.608, 21.101], [3.377, 3.022, 25.152], [0.933, 6.41, 19.901], [-0.575, 1.269, 24.769], [3.43, 1.273, 23.188], [8.626, 3.022, 25.144], [2.014, 3.022, 23.673], [7.261, 6.52, 23.66], [8.624, 6.525, 25.14], [5.821, 10.015, 25.189], [4.551, 3.004, 17.551], [0.568, 3.02, 25.196], [4.676, 1.267, 24.773], [3.428, 4.769, 23.189], [7.568, 10.005, 21.531], [2.116, 1.032, 19.77], [6.147, 4.768, 23.381], [3.702, 8.272, 21.111], [4.675, 8.267, 24.767], [-0.024, 8.255, 19.942], [4.675, 4.768, 24.774], [7.263, 3.019, 23.666], [7.439, 6.558, 21.505], [2.292, 9.914, 21.572], [0.898, 4.77, 23.383], [2.251, 6.61, 21.512], [3.32, 5.053, 16.463], [8.675, 8.269, 23.177], [6.148, 1.269, 23.379], [5.067, 8.335, 19.562], [-0.364, 2.999, 21.369], [6.219, 6.639, 19.765], [-0.577, 4.77, 24.772], [9.27, 10.949, 17.772], [2.011, 6.522, 23.666], [0.567, 6.523, 25.19], [8.679, 1.274, 23.182], [7.894, 11.014, 19.233], [3.426, 8.268, 23.182], [5.82, 3.016, 25.193], [3.681, 1.26, 21.096], [7.578, 3.011, 21.418], [0.535, 10.132, 18.249], [8.871, 1.444, 20.952], [4.794, 6.513, 21.258], [1.815, 2.864, 17.746], [-0.5, 6.372, 21.337], [2.35, 4.893, 19.6], [-0.578, 8.27, 24.764], [2.31, 8.441, 19.564], [0.894, 8.27, 23.372], [3.378, 10.018, 25.139], [7.261, 10.019, 23.658], [6.279, 9.94, 19.91], [5.253, 4.829, 19.436], [6.145, 8.269, 23.371], [0.569, 10.017, 25.189], [8.838, 8.183, 21.107], [8.627, 10.021, 25.134], [3.376, 6.523, 25.144], [7.592, 8.251, 19.546], [2.864, 4.085, 11.636], [5.551, 0.862, 15.287], [3.566, 3.24, 12.726], [8.889, 3.326, 14.914], [2.344, 3.011, 21.465], [9.92, 1.619, 16.331], [10.107, 3.028, 15.8], [2.799, 7.781, 16.933], [-0.282, 10.277, 21.08], [-0.162, 4.665, 19.497], [4.754, 3.008, 20.906], [7.928, 7.454, 14.728], [6.163, 2.692, 15.038], [6.093, 9.404, 15.015], [5.112, 0.546, 13.371], [0.944, 3.211, 15.15], [7.961, 5.897, 16.676], [-0.202, 6.717, 17.954], [1.127, 9.831, 19.92], [7.65, 0.862, 14.863], [5.539, 2.989, 18.957], [3.988, 6.74, 16.286], [7.745, 2.625, 12.812], [4.199, 7.134, 14.486], [3.025, 1.78, 12.665], [3.34, 9.248, 13.152], [5.892, 0.483, 16.929], [3.827, 1.416, 15.573], [9.102, 5.447, 17.815], [7.871, 9.114, 14.904], [3.389, 3.792, 14.11]]}, "run_times": ["melt and quench of 2 cells with the learned potential PET-MAD, 64 runs (175 atoms): 2,249 to 5,786 s each on 4 vCPUs (AMD EPYC, Intel Xeon).", "r²SCAN relaxation, 127 runs (175 atoms): 171 to 1,363 s each on 16 vCPUs (AMD EPYC, Intel Xeon).", "HSE06 single point, 3 runs (175 atoms): 626 to 751 s each on 16 vCPUs (AMD EPYC).", "r²SCAN relaxation (175 atoms): 1,046 s on 16 vCPUs (Intel Xeon)."]}